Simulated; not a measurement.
{"formula": "V5Cr4Mn", "space_group": "P4/mmm", "property": "magnetocrystalline anisotropy and orbital moments", "method": {"name": "r²SCAN with spin–orbit coupling, in the projected form, by second variation, summed by tetrahedra", "program": "dft", "known_error": "On 20 ferromagnetic metals in our tests, given their measured structures and orders, it had the measured easy direction for 16 and the anisotropy constant within a factor of two for 10, but another order can reverse its sign. r²SCAN has no unique form for spins that can tilt. On 60 random magnets with small cells, in the DFT code but with smearing, older PAW data and coarser k-meshes, the spin–orbit part in its multicollinear form, which we trust less, differed from the projected form's by a median of 21%, and had the other sign for 6. In the projected form, second variation came within 10% of self-consistent runs for 56 of the 58 of those that had both."}, "notes": ["In the calculated order, spins are opposed in all of the Cr2–V3 pairs at 2.54 Å and in all of the Cr1–V2 pairs at 2.54 Å. An element's sites are numbered as they come in the structure. The real crystal's pattern can be another.", "The anisotropy is for 0 K, and includes the dipolar energy. We haven't tested the orbital moments against measurements.", "The remaining notes are on the crystal's structure and ground state.", "r²SCAN can give a metal moments that are too large, or that the real one lacks, and can choose the wrong order."], "structure": {"cell": {"a": 2.944, "c": 14.702}, "sites": [["V", "1a", 0, 0, 0], ["V", "2g", 0, 0, 0.1997], ["V", "2g", 0, 0, 0.3996], ["Cr", "2h", 0.5, 0.5, 0.1002], ["Cr", "2h", 0.5, 0.5, 0.301], ["Mn", "1d", 0.5, 0.5, 0.5]], "relaxed_in": "r²SCAN", "starting_structure": "a calculated one from the Alexandria database"}, "values": {"anisotropy_constant_MJ_per_m3": -0.052, "anisotropy_energy_meV_per_magnetic_atom": -0.0041, "easy_plane_at_right_angles_to": "c", "direction_is_clear_of_the_k_point_error": true, "field_that_turns_it_out_of_the_plane_T": 0.5, "spin_magnetisation_T": 0.26, "orbital_moments_μB": {"spins along c": {"V1": -0.012, "V2": -0.013, "V3": -0.02, "Cr1": -0.009, "Cr2": -0.007, "Mn": 0.011}, "spins along a": {"V1": -0.012, "V2": -0.013, "V3": -0.021, "Cr1": -0.008, "Cr2": -0.007, "Mn": 0.011}}}, "ground_state": {"method": "r²SCAN", "program": "dft", "energy_above_hull_meV_per_atom": null, "magnetic_order": "ferrimagnetic"}, "notes_on_the_results": {"notes": ["Spin–orbit coupling is added to the collinear state by second variation. In r²SCAN the spin moments within atomic spheres are V1 −0.96, V2 −1.01, V3 −1.39, Cr1 1.69, Cr2 1.76, Mn 2.22 μB. The magnetic atoms are taken to be those of V1, V2, V3, Cr1, Cr2 and Mn.", "The spins lie in the plane at right angles to c. Along c they cost 0.0041 meV per magnetic atom more, so K = −0.052 MJ/m³, to within about 0.008 from the k-points and how they are summed.", "In meV per magnetic atom, the energy along a less that along c is made of −0.0035 from spin–orbit coupling in second variation with smearing, −0.0007 from removing the smearing and +0.0001 from the dipolar fields between the atoms (without a sample's shape). Half the change in each element's spin–orbit energy is V −0.0003, Cr −0.0025, Mn −0.0007. That splits what two elements cause together equally between them, and would add up to the first part if second order were exact.", "Orbital moments are means over a site's atoms, projected on orthogonalised (Löwdin) atomic orbitals, in second variation, and positive where parallel to the atom's spin.", "As a magnet it has no easy axis, and so no magnetic hardness.", "The dipolar part is summed over the spin density of the run without spin–orbit coupling. It leaves out each atom's field on itself, taking an atom to be all the points that lie nearest to it. With touching spheres as the atoms, it would be +0.0002 meV per magnetic atom, in place of +0.0001.", "In its projected form, r²SCAN sees the spin density only along the direction that is being tested, so a tilt of the spins away from that direction has no exchange field.", "The finest k-mesh has 4,056 points. The directions' energies are summed on it by tetrahedra, which have no smearing but converge more slowly with the k-mesh. The density, the spin and orbital moments and the elements' shares have a Gaussian smearing of 0.1 eV. The PAW data and the cutoff, of 528 eV, are the defaults of the DFT code.", "The remaining notes are on the crystal's structure and ground state.", "The energy above the hull isn't given."]}, "run_times": {"this_property": ["r²SCAN single point (10 atoms, 507 k-points, spin-polarised): 23 s on 4 vCPUs (Intel Xeon).", "NumPy and SciPy, dipolar sum over the spin density: 4 s on 4 vCPUs (Intel Xeon).", "r²SCAN single point with force-theorem magnetic anisotropy, continued from the converged state (10 atoms, 507 k-points, 4,056-point k-mesh for the non-self-consistent bands, spin-polarised): 4.3 min on 4 vCPUs (Intel Xeon).", "Together these used 19 vCPU-minutes."]}}